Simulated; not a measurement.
{"formula": "GaAlN2", "space_group": "P3m1", "property": "point defect", "of": {"defect": "Mg on Al's site"}, "method": {"name": "r²SCAN supercell at one k-point, searched from several starting structures in PBEsol, corrected for its size, and set against HSE06's band edges", "program": "VASP 6.6.1, with our DFT code for the band edges and the permittivity, and pydefect 0.10.1 for the correction", "known_error": "Twenty-four acceptors' levels were 0.26 eV from measured ones on average, and mostly too deep, and localised holes were up to 0.8 eV too deep; formation energies were 0.5 eV off for Schottky and Frenkel pairs, nearly all in halides, and a like calculation of neutral oxygen vacancies was 0.8 eV off."}, "notes": ["Charges from +1 to −1 were calculated, in a supercell of 64 atoms whose images lie 9.8 Å apart. There, at one mean-value k-point, away from Γ, VASP relaxed six defect structures with PBEsol, and then, with r²SCAN, the best at each charge that the defect held. A relaxation stops, often at its first step in the second functional, once it is predicted to gain under 4 meV more in the first or 8 meV in the second, and that gain is counted. One that runs out of steps may have up to 50 meV left. The size correction (after Kumagai and Oba) uses a static permittivity of 8.6 to 9.7 by axis.", "The remaining notes are on the crystal's structure and ground state.", "The gap in r²SCAN is typically 20 to 30% too narrow, by our tests."], "caution": "Some of these results are doubtful; see the notes after them.", "values": {"host_band_gap_eV": 4.21, "stable_charges": [0, -1], "further_charges_may_be_stable": true, "transition_levels": [{"charges": "0/-1", "above_valence_band_eV": 0.65, "below_conduction_band_eV": 3.56, "kind": "hole localised at the defect"}], "formation_energy_with_fermi_level_at_valence_band_top_eV": {"0": 2.03, "-1": 2.68}, "formation_energy_with_fermi_level_in_mid_gap_eV": 0.57, "growth_for_these_energies": {"favours_the_defect": "most", "chemical_potentials_from_elements_at_0_K_eV": {"Mg": -0.85, "Al": -2.23}, "in_equilibrium_with": ["the phases into which the crystal would decompose, in its place", "N₂ gas at 1000 K and 1 bar", "solid GaN from the Materials Project", "solid Mg₃N₂ from the Materials Project"]}, "unpaired_electrons": {"0": 1, "-1": 0}}, "structure": {"cell": {"a": 3.143, "c": 5.093}, "sites": [["Ga", "1a", 0, 0, 0], ["Al", "1b", "1/3", "2/3", 0.498], ["N", "1a", 0, 0, 0.3851], ["N", "1b", "1/3", "2/3", 0.8698]], "relaxed_in": "r²SCAN", "starting_structure": "a calculated one from the Materials Project"}, "ground_state": {"method": "r²SCAN", "program": "our DFT code", "energy_above_hull_meV_per_atom": 8, "magnetic_order": "none"}, "notes_on_the_results": {"notes": ["Aligned by the mean electrostatic potential, HSE06's valence-band top lies 0.61 eV below r²SCAN's, and its conduction-band bottom 0.21 eV above r²SCAN's, whose gap is 3.39 eV with the supercell's settings. Unless it is said below, a deep level stays put while those edges move, so its depth changes by that edge's shift.", "At the level (0/−1) the hole is localised on a single N (one with 3 Ga and 1 Mg neighbours). Its energy is taken from the orbital that it empties, in the distorted cell with that orbital filled, since r²SCAN would spread it out, and moves with the valence-band top from r²SCAN to HSE06. In our tests holes that spread this far over their neighbours came out 0.2 to 0.3 eV too deep in a cell of the usual size. It isn't known whether the defect can turn positive, since no starting structure put a second hole into the first one's distortion.", "At a charge of −1, it has 4 N at 2.03 Å, where Al had 4 N at 1.90 Å. At a charge of 0 the defect has the localised hole. 54% of its orbital is on one N. The N's 3 bonds to Ga, of 1.90 Å, lengthen by 0.04 Å, and its bond to Mg, of 2.03 Å, lengthens by 0.17 Å.", "These energies put the crystal 8 meV per atom above its competing phases of other formulas, which is within the functional's error, so it is taken as level with them, which narrows the chemical potentials' range or fixes them.", "The following capture's numbers are only for information, and aren't settled, since the carrier is loosely trapped, and in GaN such a one's emission came out 0.8 eV too low. At a charge of 0 the defect can capture an electron from the conduction-band bottom, which frees 3.56 eV. The atoms then move, by 1.2 amu^½ Å in mass-weighted distance, and give 0.57 eV to phonons, so the emission peaks at 2.99 eV. Of that relaxation, 0.20 eV is the correction for the cell's size, mostly for the ions' polarisation beyond it. The motion and its forces are only those within the cell. By the forces that set off that motion, the phonons' mean energy is 63 meV, and so the Huang–Rhys factor is 9.0. That makes the band 0.45 eV wide at half its height in the cold, and 0.49 eV at 300 K. The two states' parabolas cross 3.9 eV up, which is the classical barrier to capture without light. Any error in HSE06's gap passes into these energies.", "N₂ is taken as no richer than at 1000 K and 1 bar, and all else is at 0 K. With the Fermi level less than 1.54 eV below the conduction-band bottom its energy is below zero, so it would form until it had pushed the Fermi level back.", "Only the nearest neighbours are listed, so longer bonds may be left out. HSE06 often makes so wide a gap too narrow, by a few tenths of an eV or, in the widest, by over 2 eV, so levels may lie further from one edge or both than is given, and one just inside the true gap may be missed. The edges' error also passes into the formation energies of charged states, and of those with a shallow or localised carrier."]}, "run_times": {"this_property": ["Our DFT code, r²SCAN single point (4 atoms, 243 k-points): 3 s on 4 vCPUs (AMD EPYC 9R45).", "Our DFT code, HSE06 single point (4 atoms, 144 k-points): 5 s on 16 vCPUs (AMD EPYC).", "Our DFT code, r²SCAN single point with band energies (4 atoms, 450 k-points, bands at 4 k-points): 4 s on 4 vCPUs (AMD EPYC).", "Our DFT code, r²SCAN DFPT Γ-point phonons, permittivity and Born charges with their ground state (4 atoms, 243 k-points, further k-points of its own for the field's response): 25 s on 4 vCPUs (Intel Xeon Platinum 8259CL).", "pydefect, finite-size charge corrections, 11 runs: 2 to 3 s each on 4 vCPUs (Intel Xeon), summing to 23 s.", "Its runs, timed or not, include those on the perfect crystal, and any on an element, but not those behind its hull of competing phases."]}}